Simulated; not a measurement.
{"formula": "ZrTiSn", "space_group": "P4/nmm", "property": "electric field gradients and quadrupole couplings", "method": {"name": "r²SCAN", "program": "dft", "known_error": "In our tests on 74 crystals, none a known magnet or with a U, 83 quadrupole couplings lay typically 10% from the measured ones, but small ones can be far off, and in four salts with nearly degenerate d orbitals Fe's Mössbauer splittings were mostly 1.6 to 3 times too large."}, "notes": ["The gradients are for atoms at rest. Vzz is the tensor's principal value of largest size. A coupling is the size of eQVzz/h, for the isotope's tabulated quadrupole moment Q (Stone, IAEA, INDC(NDS)-0833, 2021).", "Spin–orbit coupling is left out, which can move the gradients at and beside Sn. In our tests it moved some heavy elements' by next to nothing, and Bi's in Bi₂Se₃ by over half.", "The gradients are those of the magnetic state, whose order, uneven filling of the orbitals or slight distortion can give a site a gradient or an asymmetry that the structure's symmetry forbids. Where it makes a site's atoms differ, the largest is given. An NQR line leaves out the hyperfine field of that order, which would split it.", "The remaining notes are on the crystal's structure and ground state.", "r²SCAN can give a metal moments that are too large, or that the real one lacks, and can choose the wrong order."], "caution": "Some of these results are doubtful; see the notes after them.", "structure": {"origin_choice": 2, "cell": {"a": 4.033, "c": 7.787}, "sites": [["Zr", "2c", 0.25, 0.25, 0.358], ["Ti", "2a", 0.75, 0.25, 0], ["Sn", "2c", 0.25, 0.25, 0.7383]], "relaxed_in": "r²SCAN", "starting_structure": "a calculated one from the Alexandria database"}, "values": {"sites": {"Zr": {"Vzz_1e21_V_per_m2": -4.55, "asymmetry": 0.0, "isotope": "91Zr", "quadrupole_coupling_size_MHz": 19.4, "highest_NQR_line_MHz": 5.81}, "Ti": {"Vzz_1e21_V_per_m2": -0.33, "asymmetry": 0.0, "Vzz_axis": "along c", "isotope": "49Ti", "quadrupole_coupling_size_MHz": 1.99, "highest_NQR_line_MHz": 0.427}, "Sn": {"Vzz_1e21_V_per_m2": -2.29, "asymmetry": 0.0}}}, "ground_state": {"method": "r²SCAN", "program": "dft", "energy_above_hull_meV_per_atom": 0, "magnetic_order": "ferromagnetic", "kind_of_order_is_decided_in_this_method": false}, "notes_on_the_results": {"notes": ["At Zr and Sn, a coarser mesh of k-points may change the gradient by up to a quarter, or by 0.04 × 10²¹ V/m² where it is small.", "The remaining notes are on the crystal's structure and ground state.", "Learned potentials relaxed some other structures of this formula and put them higher, and DFT didn't calculate them, so one may still be lower.", "The magnetic order is undecided, since the lowest states are too close to rank with confidence.", "A non-collinear magnetic order, of which none was calculated, is likely to be lower."]}, "run_times": {"this_property": ["r²SCAN single point with electric field gradients, 2 runs (6 atoms, spin-polarised): 23 s (1,440 k-points) and 46 s (3,150 k-points) on 16 vCPUs."]}}